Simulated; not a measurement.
{"series": "AlN with n Sc on cation sites, in a cell of 48 formula units, with the dopants in quasi-random arrangement 3, stress-free", "what_changes": "the number n", "about": "These values are gathered from the members' own records, and the series may have further members that aren't given here. A pair of members is compared in the methods that have both. The methods disagree on it if two put it in opposite orders, each by more than any stated margin, and it's otherwise too close to tell if one is within that margin. Signs are counted likewise. A percentage is null where the mean size is within the margin. Agreement between methods doesn't show that they're right.", "quantities": [{"quantity": "the rock salt phase's energy over the wurtzite phase's, in meV per formula unit", "methods_and_checks": ["DFT, from structures that the learned potential PET-MAD proposed. Each semilocal functional has its own relaxations, and any other method is a single point on those of r²SCAN+rVV10. Rock salt's cations are always quasi-random. The nearest checks against measurements follow, for r²SCAN+rVV10. The dopant's share past which rock salt is lower than wurtzite, against where it first appears in films: 33% off on 4 values (mark 25%). This missed our marks. It's 49% against 35 to 40% in AlScN, 37% against 58% in ZnMgO, and 19% against 30% in AlCrN."], "members": [{"member": "n = 0 (Al48N48)", "r²SCAN+rVV10": 300.9, "r²SCAN": 342.2, "PBEsol": 208.7, "LDA": 194.0, "HSE06": 290.4, "RPA@r²SCAN": 313.4}, {"member": "n = 8 (Al40Sc8N48)", "r²SCAN+rVV10": 197.4, "r²SCAN": 241.2, "PBEsol": 110.9, "LDA": 91.8, "HSE06": 195.5}, {"member": "n = 12 (Al36Sc12N48)", "r²SCAN+rVV10": 147.4, "r²SCAN": 192.1, "PBEsol": 66.5, "LDA": 45.6, "HSE06": 149.8}, {"member": "n = 16 (Al32Sc16N48)", "r²SCAN+rVV10": 107.0, "r²SCAN": 152.6, "PBEsol": 31.5, "LDA": 8.7, "HSE06": 113.9}, {"member": "n = 20 (Al28Sc20N48)", "r²SCAN+rVV10": 42.6, "r²SCAN": 88.5, "PBEsol": -22.5, "LDA": -46.5, "HSE06": 54.9}, {"member": "n = 24 (Al24Sc24N48)", "note": "The wurtzite phase isn't kept in PBEsol and LDA.", "r²SCAN+rVV10": -9.2, "r²SCAN": 36.4, "HSE06": 7.7}], "agreement": {"margin": 2.0, "all methods": {"on_each_member's_sign": {"agree": 4, "disagree": 2}, "on_each_pair's_order": {"agree": 15, "disagree": 0}}, "r²SCAN against r²SCAN+rVV10": {"on_each_member's_sign": {"agree": 5, "disagree": 1}, "on_each_pair's_order": {"agree": 15, "disagree": 0}, "mean_difference": 44.5, "mean_absolute_difference_as_percent_of_the_mean_size": 33.2, "mean_absolute_difference_in_changes_between_members_as_percent_of_their_mean_size": 1.4}, "HSE06 against r²SCAN+rVV10": {"on_each_member's_sign": {"agree": 5, "disagree": 1}, "on_each_pair's_order": {"agree": 15, "disagree": 0}, "mean_difference": 4.35, "mean_absolute_difference_as_percent_of_the_mean_size": 6.3, "mean_absolute_difference_in_changes_between_members_as_percent_of_their_mean_size": 9.0}, "PBEsol against r²SCAN+rVV10": {"on_each_member's_sign": {"agree": 4, "disagree": 1}, "on_each_pair's_order": {"agree": 10, "disagree": 0}, "mean_difference": -80.0, "mean_absolute_difference_as_percent_of_the_mean_size": 50.3, "mean_absolute_difference_in_changes_between_members_as_percent_of_their_mean_size": 10.7}, "LDA against r²SCAN+rVV10": {"on_each_member's_sign": {"agree": 4, "disagree": 1}, "on_each_pair's_order": {"agree": 10, "disagree": 0}, "mean_difference": -100.0, "mean_absolute_difference_as_percent_of_the_mean_size": 63.1, "mean_absolute_difference_in_changes_between_members_as_percent_of_their_mean_size": 7.1}}}, {"quantity": "the wurtzite phase's gap, in eV", "methods_and_checks": ["DFT, from structures that the learned potential PET-MAD proposed. Each semilocal functional has its own relaxations, and any other method is a single point on those of r²SCAN+rVV10. The gap counts a defect's level. The nearest checks against measurements follow. The HSE06 gap, against AlScN, AlBN, AlYN and ZnMgO films: 12% off on 13 values (mark 10%); the changes are 39% off; 7 of 8 go the right way. This missed our marks."], "members": [{"member": "n = 0 (Al48N48)", "r²SCAN+rVV10": 4.89, "r²SCAN": 4.9, "PBEsol": 4.11, "LDA": 4.42, "HSE06": 5.63, "G₀W₀@r²SCAN": 6.42}, {"member": "n = 8 (Al40Sc8N48)", "r²SCAN+rVV10": 4.34, "r²SCAN": 4.36, "PBEsol": 3.8, "LDA": 3.8, "HSE06": 5.23}, {"member": "n = 12 (Al36Sc12N48)", "r²SCAN+rVV10": 4.03, "r²SCAN": 4.07, "PBEsol": 3.51, "LDA": 3.49, "HSE06": 4.92}, {"member": "n = 16 (Al32Sc16N48)", "r²SCAN+rVV10": 3.86, "r²SCAN": 3.89, "PBEsol": 3.39, "LDA": 3.36, "HSE06": 4.71}, {"member": "n = 20 (Al28Sc20N48)", "r²SCAN+rVV10": 3.51, "r²SCAN": 3.6, "PBEsol": 2.9, "LDA": 2.73, "HSE06": 4.35}, {"member": "n = 24 (Al24Sc24N48)", "note": "The wurtzite phase isn't kept in PBEsol and LDA.", "r²SCAN+rVV10": 2.81, "r²SCAN": 3.02, "HSE06": 3.63}], "agreement": {"margin": 0.03, "all methods": {"on_each_member's_sign": {"agree": 6, "disagree": 0}, "on_each_pair's_order": {"agree": 15, "disagree": 0}}, "r²SCAN against r²SCAN+rVV10": {"on_each_member's_sign": {"agree": 6, "disagree": 0}, "on_each_pair's_order": {"agree": 15, "disagree": 0}, "mean_difference": 0.0667, "mean_absolute_difference_as_percent_of_the_mean_size": 1.7, "mean_absolute_difference_in_changes_between_members_as_percent_of_their_mean_size": 9.3}, "HSE06 against r²SCAN+rVV10": {"on_each_member's_sign": {"agree": 6, "disagree": 0}, "on_each_pair's_order": {"agree": 15, "disagree": 0}, "mean_difference": 0.838, "mean_absolute_difference_as_percent_of_the_mean_size": 21.5, "mean_absolute_difference_in_changes_between_members_as_percent_of_their_mean_size": 7.4}, "PBEsol against r²SCAN+rVV10": {"on_each_member's_sign": {"agree": 5, "disagree": 0}, "on_each_pair's_order": {"agree": 10, "disagree": 0}, "mean_difference": -0.584, "mean_absolute_difference_as_percent_of_the_mean_size": 14.2, "mean_absolute_difference_in_changes_between_members_as_percent_of_their_mean_size": 21.9}, "LDA against r²SCAN+rVV10": {"on_each_member's_sign": {"agree": 5, "disagree": 0}, "on_each_pair's_order": {"agree": 10, "disagree": 0}, "mean_difference": -0.566, "mean_absolute_difference_as_percent_of_the_mean_size": 13.7, "mean_absolute_difference_in_changes_between_members_as_percent_of_their_mean_size": 20.4}}}, {"quantity": "the barrier to uniform reversal by the layered hexagonal structure, in meV per formula unit", "methods_and_checks": ["DFT, from structures that the learned potential PET-MAD proposed. Each semilocal functional has its own relaxations, and any other method is a single point on those of r²SCAN+rVV10. A barrier is its top over the starting state, so it leaves out the larger climb from any lower structure on the way. Barriers have no measured values. The nearest checks against measurements follow, for r²SCAN+rVV10. The steepest slope of a uniform reversal's energy against its polarisation, in stress-free cells, against alloy films' coercive fields: 4.0 times as large on 9 values (mark 50%). This missed our marks. In clamped AlScN it's 6 times. Films switch by nuclei and moving walls. That slope's relative changes, against those of coercive fields: the changes are 39% off; 12 of 14 go the right way. This met our marks."], "members": [{"member": "n = 0 (Al48N48)", "r²SCAN+rVV10": 226.2, "r²SCAN": 234.8, "PBEsol": 194.5, "LDA": 194.1, "HSE06": 223.6, "RPA@r²SCAN": 243.0}, {"member": "n = 8 (Al40Sc8N48)", "r²SCAN+rVV10": 146.3, "r²SCAN": 155.4, "PBEsol": 114.5, "LDA": 110.4, "HSE06": 143.9}, {"member": "n = 12 (Al36Sc12N48)", "r²SCAN+rVV10": 106.5, "r²SCAN": 115.5, "PBEsol": 77.2, "LDA": 71.9, "HSE06": 104.7}, {"member": "n = 16 (Al32Sc16N48)", "r²SCAN+rVV10": 81.1, "r²SCAN": 90.2, "PBEsol": 52.9, "LDA": 46.6, "HSE06": 79.7}, {"member": "n = 20 (Al28Sc20N48)", "r²SCAN+rVV10": 44.8, "r²SCAN": 53.4, "PBEsol": 22.1, "LDA": 15.1, "HSE06": 44.2}, {"member": "n = 24 (Al24Sc24N48)", "note": "The wurtzite phase isn't kept in PBEsol and LDA.", "r²SCAN+rVV10": 20.1, "r²SCAN": 28.3, "HSE06": 19.4}], "agreement": {"margin": 2.0, "all methods": {"on_each_member's_sign": {"agree": 6, "disagree": 0}, "on_each_pair's_order": {"agree": 15, "disagree": 0}}, "r²SCAN against r²SCAN+rVV10": {"on_each_member's_sign": {"agree": 6, "disagree": 0}, "on_each_pair's_order": {"agree": 15, "disagree": 0}, "mean_difference": 8.77, "mean_absolute_difference_as_percent_of_the_mean_size": 8.4, "mean_absolute_difference_in_changes_between_members_as_percent_of_their_mean_size": 0.5}, "HSE06 against r²SCAN+rVV10": {"on_each_member's_sign": {"agree": 6, "disagree": 0}, "on_each_pair's_order": {"agree": 15, "disagree": 0}, "mean_difference": -1.58, "mean_absolute_difference_as_percent_of_the_mean_size": 1.5, "mean_absolute_difference_in_changes_between_members_as_percent_of_their_mean_size": 1.1}, "PBEsol against r²SCAN+rVV10": {"on_each_member's_sign": {"agree": 5, "disagree": 0}, "on_each_pair's_order": {"agree": 10, "disagree": 0}, "mean_difference": -28.7, "mean_absolute_difference_as_percent_of_the_mean_size": 23.8, "mean_absolute_difference_in_changes_between_members_as_percent_of_their_mean_size": 5.1}, "LDA against r²SCAN+rVV10": {"on_each_member's_sign": {"agree": 5, "disagree": 0}, "on_each_pair's_order": {"agree": 10, "disagree": 0}, "mean_difference": -33.4, "mean_absolute_difference_as_percent_of_the_mean_size": 27.6, "mean_absolute_difference_in_changes_between_members_as_percent_of_their_mean_size": 3.5}}}, {"quantity": "the barrier on the lowest free path found, in meV per formula unit", "methods_and_checks": ["DFT, from structures that the learned potential PET-MAD proposed. Each semilocal functional has its own relaxations, and any other method is a single point on those of r²SCAN+rVV10. A barrier is its top over the starting state, so it leaves out the larger climb from any lower structure on the way. On a free path the rows of atoms needn't reverse in step, so its barrier depends on the cell's size. The main method is r²SCAN+rVV10. The other methods have only the saddle that is highest in the main one. Barriers have no measured values. The nearest checks against measurements follow, for r²SCAN+rVV10. The steepest slope of a uniform reversal's energy against its polarisation, in stress-free cells, against alloy films' coercive fields: 4.0 times as large on 9 values (mark 50%). This missed our marks. In clamped AlScN it's 6 times. Films switch by nuclei and moving walls. That slope's relative changes, against those of coercive fields: the changes are 39% off; 12 of 14 go the right way. This met our marks."], "members": [{"member": "n = 0 (Al48N48)", "r²SCAN+rVV10": 95.0, "r²SCAN": 91.4, "PBEsol": 92.5, "LDA": 96.0, "HSE06": 92.0}, {"member": "n = 8 (Al40Sc8N48)", "r²SCAN+rVV10": 74.1, "r²SCAN": 71.3, "PBEsol": 71.5, "LDA": 74.0, "HSE06": 70.8}, {"member": "n = 12 (Al36Sc12N48)", "r²SCAN+rVV10": 70.7, "r²SCAN": 67.4, "PBEsol": 69.0, "LDA": 71.9, "HSE06": 67.1}, {"member": "n = 16 (Al32Sc16N48)", "r²SCAN+rVV10": 66.1, "r²SCAN": 63.8, "HSE06": 63.4}, {"member": "n = 20 (Al28Sc20N48)", "note": "Its own record lists a doubt. In r²SCAN and LDA no saddle was found near the free path's top, so it has no value there.", "r²SCAN+rVV10": 37.3, "PBEsol": 16.6, "HSE06": 36.8}, {"member": "n = 24 (Al24Sc24N48)", "note": "The wurtzite phase isn't kept in PBEsol and LDA. Its own record lists a doubt. The free path's top lies at 0.10 eV a cell in PET-MAD and 0.67 in r²SCAN+rVV10, where an atom has moved 0.28 Å from the path. So the search is a poor guide here, and it wasn't tested that this saddle still joins the two states.", "r²SCAN+rVV10": 14.8, "r²SCAN": 23.0, "HSE06": 14.2}]}, {"quantity": "the polarisation that reverses by the layered hexagonal structure, in μC/cm²", "methods_and_checks": ["DFT, from structures that the learned potential PET-MAD proposed. Each semilocal functional has its own relaxations, and any other method is a single point on those of r²SCAN+rVV10. The nearest checks against measurements follow, for r²SCAN+rVV10. The polarisation, against the remanent one of AlScN, AlBN, AlYN, AlGdN, GaScN and ZnMgO films: 7% off on 15 values (mark 10%); the changes are 37% off; 6 of 6 go the right way. This met our marks."], "members": [{"member": "n = 0 (Al48N48)", "r²SCAN+rVV10": 135.0, "r²SCAN": 134.7, "PBEsol": 133.8, "LDA": 136.0}, {"member": "n = 8 (Al40Sc8N48)", "r²SCAN+rVV10": 124.0, "r²SCAN": 124.0, "PBEsol": 122.9, "LDA": 124.6}, {"member": "n = 12 (Al36Sc12N48)", "r²SCAN+rVV10": 117.1, "r²SCAN": 117.5, "PBEsol": 115.8, "LDA": 116.8}, {"member": "n = 16 (Al32Sc16N48)", "r²SCAN+rVV10": 111.2, "r²SCAN": 111.9, "PBEsol": 109.2, "LDA": 109.5}, {"member": "n = 20 (Al28Sc20N48)", "r²SCAN+rVV10": 99.1, "r²SCAN": 101.2, "PBEsol": 93.8, "LDA": 89.3}, {"member": "n = 24 (Al24Sc24N48)", "note": "The wurtzite phase isn't kept in PBEsol and LDA.", "r²SCAN+rVV10": 82.1, "r²SCAN": 88.1}], "agreement": {"margin": 0.3, "all methods": {"on_each_member's_sign": {"agree": 6, "disagree": 0}, "on_each_pair's_order": {"agree": 15, "disagree": 0}}, "r²SCAN against r²SCAN+rVV10": {"on_each_member's_sign": {"agree": 6, "disagree": 0}, "on_each_pair's_order": {"agree": 15, "disagree": 0}, "mean_difference": 1.48, "mean_absolute_difference_as_percent_of_the_mean_size": 1.4, "mean_absolute_difference_in_changes_between_members_as_percent_of_their_mean_size": 11.0}, "PBEsol against r²SCAN+rVV10": {"on_each_member's_sign": {"agree": 5, "disagree": 0}, "on_each_pair's_order": {"agree": 10, "disagree": 0}, "mean_difference": -2.18, "mean_absolute_difference_as_percent_of_the_mean_size": 1.9, "mean_absolute_difference_in_changes_between_members_as_percent_of_their_mean_size": 10.9}, "LDA against r²SCAN+rVV10": {"on_each_member's_sign": {"agree": 5, "disagree": 0}, "on_each_pair's_order": {"agree": 10, "disagree": 0}, "mean_difference": -2.04, "mean_absolute_difference_as_percent_of_the_mean_size": 2.3, "mean_absolute_difference_in_changes_between_members_as_percent_of_their_mean_size": 28.3}}}]}